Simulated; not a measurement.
{"formula": "Li2Co12P7", "space_group": "P-6", "property": "relaxed structure and formation energy", "method": {"name": "r²SCAN", "program": "dft", "known_error": "On magnetic metals in our tests, it missed measured formation enthalpies by 0.08 eV per atom and volumes by 2% on average. Its competing phases and elements may have used any of our builds. Put on one zero, their energies agreed within 0.13 meV per atom in nine of ten, but about one magnetic run in fifty ended in another state."}, "notes": ["A learned potential took the relaxation's first steps, and DFT finished it. No distortion of lower symmetry was looked for, except any that an order of spins or orbitals brings, so the crystal may be unstable against one.", "The hull is built from a list of measured and predicted phases of these elements, in the same method. Most of those were relaxed by a learned potential and then loosely by DFT, which in a few left the potential's cell as it was.", "In our tests the cohesive energies of 22 transition metals missed by 0.4 eV per atom on average, and a compound carries its elements' errors in proportion.", "The states at the Fermi level are averaged over about 0.1 eV.", "A label such as Li1 counts that element's sites, in the structure's order.", "The formation energy is relative to bcc Li, ferromagnetic fcc Co (lower in r²SCAN than its usual form) and black P (measured enthalpies usually start from red P or else from white P, which lies higher).", "Our list of phases has no other structure of this formula, so none was compared.", "r²SCAN puts the magnetic metals Cr, Fe and Co too low in energy beside many of their compounds, so one that has been made can seem unstable, most of all where that element is among its competing phases. In our tests, the formation energies of CoSb, Co₂P, Zr₂Co, HfCo₂, FeGe, FeSi and Cr₃Si lay about 0.1 to 0.2 eV per atom above measured ones, but those of Pt's alloys with Cr or Fe (CrPt₃, FePt, FePt₃ and Fe₃Pt) lay about as far below.", "r²SCAN can give a metal moments that are too large, or that the real one lacks, and can choose the wrong order."], "values": {"formation_energy_eV_per_atom": -0.543, "energy_above_hull_meV_per_atom": 0, "cohesive_energy_eV_per_atom": 4.52, "band_gap_eV": 0.0, "states_at_fermi_level_per_eV_per_atom": 0.35, "unenhanced_sommerfeld_coefficient_mJ_per_K2_per_mol_of_atoms": 0.83, "density_g_per_cm3": 6.72, "volume_Å3_per_atom": 11.04, "magnetic_order": "antiferromagnetic", "kind_of_order_is_decided_in_this_method": true, "net_moment_μB_per_formula_unit": 0.0, "dimensions_of_bonding": 3, "is_polar": false, "nearest_neighbours_Å": {"Co–P": 2.11, "Li–P": 2.69}, "neighbours": {"Li1 and Li2": "6 P at 2.69 to 2.71 Å [LiP₆ trigonal prism]", "Co1 and Co3": "4 P at 2.15 to 2.26 Å and 5 Co at 2.48 to 2.63 Å [CoP₄ tetrahedron, angles 100 to 112°]", "Co2": "4 P (1 at 2.11, 1 at 2.19 and 2 at 2.22 Å) and 7 Co (1 at 2.48, 2 at 2.49 and 4 at 2.62 Å) [CoP₄ tetrahedron, angles 98 to 115°]", "Co4": "5 P (1 at 2.23, 2 at 2.38 and 2 at 2.49 Å) and 7 Co (1 at 2.58, 4 at 2.62 and 2 at 2.63 Å)", "P1": "9 Co (3 at 2.11 and 6 at 2.49 Å)", "P2": "7 Co at 2.15 to 2.38 Å and 2 Li at 2.69 Å", "P3": "7 Co at 2.16 to 2.26 Å and 2 Li at 2.71 Å"}, "shortest_distances_of_other_pairs_Å": {"Li–Co": 2.83, "Li–Li": 3.46}, "lowest_mixture_of_other_formulas": [{"formula": "LiCo6P4", "space_group": "P-6m2", "share_of_atoms": 0.873, "formation_energy_eV_per_atom": -0.559, "structure_is_from": "the Materials Project"}, {"formula": "Co", "share_of_atoms": 0.079}, {"formula": "LiCoP", "space_group": "Pnma", "share_of_atoms": 0.048, "formation_energy_eV_per_atom": -0.668, "structure_is_by_analogy": true}], "energy_above_that_mixture_meV_per_atom": -23}, "structure": {"cell": {"a": 8.803, "c": 3.455}, "sites": [["Li", "1a", 0, 0, 0], ["Li", "1d", "1/3", "2/3", 0.5], ["Co", "3j", 0.1029, 0.3923, 0], ["Co", "3j", 0.3915, 0.2161, 0], ["Co", "3k", 0.0523, 0.7709, 0.5], ["Co", "3k", 0.5321, 0.0984, 0.5], ["P", "1e", "2/3", "1/3", 0], ["P", "3j", 0.0818, 0.6258, 0], ["P", "3k", 0.2557, 0.0428, 0.5]], "relaxed_in": "r²SCAN", "before_relaxation": {"source": "a calculated one from the Materials Project", "space_group": "P-6", "cell": {"a": 8.893, "c": 3.486}, "sites": [["Li", "1a", 0, 0, 0], ["Li", "1d", "1/3", "2/3", 0.5], ["Co", "3j", 0.1027, 0.395, 0], ["Co", "3j", 0.3903, 0.2153, 0], ["Co", "3k", 0.054, 0.7723, 0.5], ["Co", "3k", 0.5359, 0.1041, 0.5], ["P", "1e", "2/3", "1/3", 0], ["P", "3j", 0.0803, 0.627, 0], ["P", "3k", 0.259, 0.0442, 0.5]]}}, "notes_on_the_results": {"notes": ["Through its 6 P, each Li shares faces with 2 Li, edges with 12 Co, and corners with 18 Co. Through their 4 P, Co1 and Co3 each share edges with 3 Li and 5 Co, and corners with 2 Li and 14 Co (Co–P–Co 100 to 144°). Through its 4 P, Co2 shares edges with 1 Li and 7 Co, and corners with 4 Li and 12 Co (Co–P–Co 102 to 144°). Through its 5 P, Co4 shares edges with 1 Li and 11 Co, and corners with 4 Li and 12 Co (Co–P–Co 114 to 138°).", "The relaxed crystal is itself among the listed phases, one from the Materials Project, and the Materials Project or the COD lists a sample in its space group."]}, "run_times": {"relaxation_and_ground_state": ["The learned potential PET-OMat, first guess at the structure, which DFT may not use (21 atoms): 7 s on 4 vCPUs (AMD EPYC).", "r²SCAN single point (21 atoms, 63 k-points, spin-polarised): 39 s on 4 vCPUs (AMD EPYC).", "r²SCAN single point, 12 runs: from 10 s (21 atoms, 300 k-points, light settings) to 4.5 min (42 atoms, 216 k-points, spin-polarised, light settings) on 16 vCPUs (AMD EPYC), summing to 20 min.", "r²SCAN relaxation, 2 runs (spin-polarised): 52 s (21 atoms, 275 k-points, 7 steps) and 90 s (42 atoms, 150 k-points, 4 steps) on 16 vCPUs (AMD EPYC).", "r²SCAN single point with band energies (42 atoms, 252 k-points, bands at 84 k-points, spin-polarised): 2.6 min on 16 vCPUs (AMD EPYC).", "Together these used 6.8 vCPU-hours."]}}